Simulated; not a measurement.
{"formula": "CrAsO4", "space_group": "Pnma", "property": "a calculation that gave no result", "of": {"calculation": "magnetocrystalline anisotropy", "settings": {"functional": "r2SCAN", "self-consistent": false}}, "method": {"name": "magnetocrystalline anisotropy, for the crystal as relaxed in r²SCAN+U (U = 1 eV on Cr)", "program": "dft"}, "notes": ["The remaining notes are on the crystal's structure and ground state.", "In our tests on oxides, the gap in r²SCAN with a U missed measured ones by 0.5 eV on average, and was about as often too wide as too narrow.", "r²SCAN+U can choose the wrong magnetic order, or give one to a crystal that really has none."], "caution": "The crystal's structure or ground state is in some doubt; see the notes after the results.", "structure": {"cell": {"a": 8.991, "b": 6.28, "c": 4.778}, "sites": [["Cr", "4a", 0, 0, 0], ["As", "4c", 0.1807, 0.25, 0.4775], ["O", "4c", 0.1144, 0.25, 0.8164], ["O", "4c", 0.3706, 0.25, 0.4126], ["O", "8d", 0.1253, 0.0246, 0.3269]], "relaxed_in": "r²SCAN+U (U = 1 eV on Cr)", "starting_structure": "a calculated one from the Materials Project"}, "ground_state": {"method": "r²SCAN+U", "program": "dft", "energy_above_hull_meV_per_atom": 0, "magnetic_order": "ferromagnetic", "kind_of_order_is_decided_in_this_method": false}, "notes_on_the_results": {"notes": ["The anisotropy is not settled, since the spins' response to spin–orbit coupling comes out unstable. An unstable response may be the method's fault, or the calculated collinear order may be no minimum.", "The remaining notes are on the crystal's structure and ground state.", "The magnetic order is undecided, since the lowest states are too close to rank with confidence.", "The gap depends on the order: in r²SCAN+U and on the same k-points, another state, with opposed spins and no net moment, has a gap that is 0.28 eV wider."]}, "run_times": {"this_calculation": ["r²SCAN single point with force-theorem magnetic anisotropy, stopped by an error, 3 runs (24 atoms, 54 k-points, spin-polarised): 19 to 61 s each on 16 vCPUs, summing to 1.9 min."]}}